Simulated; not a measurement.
{"formula": "SrScSn", "space_group": "P4/nmm", "property": "optical response and colour of a metal", "method": {"name": "r²SCAN", "program": "dft", "known_error": "In our tests on 21 metals, its reflectance near 633 nm missed the measured one by 4 percentage points in the median, but by 19 to 28 in copper, TiN and AuAl₂, and in an earlier test by 38 in VN."}, "notes": ["The spectrum is that of independent particles, without local fields or spin–orbit coupling. The free electrons' damping isn't calculated, but taken as 0.1 eV. The transitions between bands are smeared by 0.1 eV, and their lifetimes, which would smooth peaks and dips, are left out.", "A reflectance is a flat surface's at normal incidence, and the colour is that of its mirror reflection in daylight. They and ε are means over polarisations. The film is free-standing and has that mean ε, and the sunlight is AM1.5G. The sphere is far smaller than the wavelength, and a value for a range is a mean over photon energy.", "These are the figures of the magnetic order that is given, and can change much with that order. The plasma energy and colour can be far off if the moments are false.", "The remaining notes are on the crystal's structure and ground state.", "r²SCAN can give a metal moments that are too large, or that the real one lacks, and can choose the wrong order."], "caution": "Some of these results are doubtful; see the notes after them.", "values": {"unscreened_plasma_energy_of_free_electrons_eV": null, "polarisation_of_plasmon_and_onset": "none, as they are those of the mean ε", "lowest_plasmon_eV": null, "interband_onset_eV": null, "reflectance_percent": {"450 nm": 42, "550 nm": 44, "633 nm": 44, "650 nm": 44}, "permittivity_at_633_nm": {"ε1": 7.2, "ε2": 15}, "interband_ε2": {"0.5 eV": 9.6, "0.75 eV": 9.2, "1 eV": 8.9, "1.25 eV": 7.5, "1.5 eV": 12, "2 eV": 15, "3 eV": 8.8, "5 eV": 5.8}, "colour_CIELAB": {"L*": 72, "a*": -1, "b*": 3, "C*": 3}, "sunlight_absorbed_by_an_opaque_piece_percent": 59, "daylight_through_a_10_nm_film_percent": 31, "width_of_hyperbolic_range_eV": 0.0, "absorption_of_a_small_sphere_in_water_um2_per_um3": {"400 to 700 nm": 16, "700 to 1350 nm": 3.6}, "mean_interband_ε2_from_800_to_2500_nm": 9.2}, "structure": {"origin_choice": 2, "cell": {"a": 4.756, "c": 8.34}, "sites": [["Sr", "2c", 0.25, 0.25, 0.347], ["Sc", "2a", 0.75, 0.25, 0], ["Sn", "2c", 0.25, 0.25, 0.7737]], "relaxed_in": "r²SCAN", "starting_structure": "a calculated one from the Alexandria database"}, "ground_state": {"method": "r²SCAN", "program": "dft", "energy_above_hull_meV_per_atom": 0, "magnetic_order": "ferromagnetic", "kind_of_order_is_decided_in_this_method": false}, "notes_on_the_results": {"notes": ["In this method it is a semimetal, whose few free carriers depend on how the Fermi level is smeared. Their plasma energy comes out about 0.8 eV (0.9 across c and 0.5 along c), which is too rough to count as a value, and the plasmon gets none either.", "Up to 8 eV, the mean ε₂ of the transitions between bands has local peaks of 16 at 1.8 eV, 11 at 3.5 eV and 7.4 at 5.5 eV. It is already over 1 at 0.3 eV, the lowest energy that is looked at, so no onset is given.", "At 633 nm, depending on the polarisation, it reflects 43% across c and 48% along c, a contrast of 5 points.", "Between 0.5 and 5 eV, a small sphere of it in water absorbs with its most prominent peak at 4.65 eV, where its cross-section for each volume is 69 μm² per μm³ and ε is −0.74 + 5.1i for the polarisation that absorbs most. The sphere's plasmon needs ε₁ near −3.5 and a small ε₂.", "From 4.03 eV to 4.77 eV, ε₁ is negative for one polarisation and positive for another, and that is the widest of several such stretches. But to count as hyperbolic it has to be larger in size than ε₂ in both, and no such range is 0.05 eV wide. Within that stretch it comes nearest at 4.70 eV, where ε is −0.48 + 4.8i across c and 0.61 + 6.0i along c.", "The remaining notes are on the crystal's structure and ground state.", "The magnetic order is undecided, since the lowest states are too close to rank with confidence."]}, "run_times": {"this_property": ["r²SCAN single point with independent-particle optics (6 atoms, 512 k-points, 110 bands, k·p interpolation between the k-points, spin-polarised): 2.3 min on 4 vCPUs (AMD EPYC)."]}}